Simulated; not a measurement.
{"formula": "LaYO3", "space_group": "C2", "property": "infrared spectrum", "method": {"name": "r²SCAN, from the harmonic vibrations at Γ and the Born charges", "program": "dft", "known_error": "In our tests of r²SCAN on 200 measured infrared and Raman lines of 41 crystals, half of the frequencies were within 1.6% and nine in ten within 7%, soft ones worst, but no intensity was compared with a measurement."}, "notes": ["By symmetry, the optical modes are 57A + 60B, seen in both Raman and infrared spectra.", "Only a few kinds of bond are examined in naming a mode's motion, so it may also stretch others.", "The lines are at their harmonic, transverse frequencies. Stability away from Γ wasn't calculated. Intensities are areas, averaged over directions and for a mole of the formula as it's written. A relative one has the largest as 100. Brackets give the direction of the field that is absorbed. Only the main shares of the kinetic energy are given.", "The remaining notes are on the crystal's structure and ground state.", "The gap in r²SCAN is typically 20 to 30% too narrow, by our tests."], "caution": "The crystal's structure or ground state is in some doubt; see the notes after the results.", "values": {"infrared_active_lines": 117, "strongest_line_cm-1": 274, "its_intensity_km_per_mol": 710, "total_intensity_km_per_mol": 4428, "highest_polar_longitudinal_frequency_cm-1": 580, "lines": [{"frequency_cm-1": 88, "symmetry": "A (∥ b)", "relative_intensity": 0, "raman_active": true, "kinetic_energy": "La 86%"}, {"frequency_cm-1": 89, "symmetry": "B (⊥ b)", "relative_intensity": 0, "raman_active": true, "kinetic_energy": "La 82%"}, {"frequency_cm-1": 93, "symmetry": "A (∥ b)", "relative_intensity": 0, "raman_active": true, "kinetic_energy": "La 69%, Y 23%"}, {"frequency_cm-1": 96, "symmetry": "B (⊥ b)", "relative_intensity": 0, "raman_active": true, "kinetic_energy": "La 78%, Y 17%"}, {"frequency_cm-1": 99, "symmetry": "B (⊥ b)", "relative_intensity": 0, "raman_active": true, "kinetic_energy": "La 60%, Y 31%"}, {"frequency_cm-1": 99, "symmetry": "A (∥ b)", "relative_intensity": 0, "raman_active": true, "kinetic_energy": "La 70%, Y 25%"}, {"frequency_cm-1": 102, "symmetry": "A (∥ b)", "relative_intensity": 0, "raman_active": true, "kinetic_energy": "La 63%, Y 32%"}, {"frequency_cm-1": 102, "symmetry": "B (⊥ b)", "relative_intensity": 0, "raman_active": true, "kinetic_energy": "La 78%, Y 17%"}, {"frequency_cm-1": 105, "symmetry": "A (∥ b)", "relative_intensity": 0, "raman_active": true, "kinetic_energy": "La 55%, Y 39%"}, {"frequency_cm-1": 107, "symmetry": "B (⊥ b)", "relative_intensity": 0, "raman_active": true, "kinetic_energy": "La 67%, Y 26%"}, {"frequency_cm-1": 116, "symmetry": "B (⊥ b)", "relative_intensity": 0, "raman_active": true, "kinetic_energy": "Y 59%, La 30%"}, {"frequency_cm-1": 118, "symmetry": "A (∥ b)", "relative_intensity": 0, "raman_active": true, "kinetic_energy": "Y 53%, La 39%"}, {"frequency_cm-1": 126, "symmetry": "A (∥ b)", "relative_intensity": 0, "raman_active": true, "kinetic_energy": "La 79%, Y 16%"}, {"frequency_cm-1": 129, "symmetry": "B (⊥ b)", "relative_intensity": 0, "raman_active": true, "kinetic_energy": "La 83%"}, {"frequency_cm-1": 131, "symmetry": "B (⊥ b)", "relative_intensity": 0, "raman_active": true, "kinetic_energy": "La 79%, Y 16%"}, {"frequency_cm-1": 132, "symmetry": "A (∥ b)", "relative_intensity": 0, "raman_active": true, "kinetic_energy": "La 74%, Y 21%"}, {"frequency_cm-1": 135, "symmetry": "B (⊥ b)", "relative_intensity": 0, "raman_active": true, "kinetic_energy": "La 77%, Y 20%"}, {"frequency_cm-1": 138, "symmetry": "A (∥ b)", "relative_intensity": 0, "raman_active": true, "kinetic_energy": "La 68%, Y 28%"}, {"frequency_cm-1": 140, "symmetry": "B (⊥ b)", "relative_intensity": 0, "raman_active": true, "kinetic_energy": "Y 67%, La 29%"}, {"frequency_cm-1": 142, "symmetry": "B (⊥ b)", "relative_intensity": 0, "raman_active": true, "kinetic_energy": "La 51%, Y 45%"}, {"frequency_cm-1": 143, "symmetry": "A (∥ b)", "relative_intensity": 0, "raman_active": true, "kinetic_energy": "Y 65%, La 32%"}, {"frequency_cm-1": 147, "symmetry": "B (⊥ b)", "relative_intensity": 0, "raman_active": true, "kinetic_energy": "Y 61%, La 32%"}, {"frequency_cm-1": 152, "symmetry": "A (∥ b)", "relative_intensity": 0, "raman_active": true, "kinetic_energy": "La 56%, Y 37%"}, {"frequency_cm-1": 154, "symmetry": "B (⊥ b)", "relative_intensity": 0, "raman_active": true, "kinetic_energy": "Y 63%, La 34%"}, {"frequency_cm-1": 157, "symmetry": "B (⊥ b)", "relative_intensity": 0, "raman_active": true, "kinetic_energy": "Y 75%, La 19%"}, {"frequency_cm-1": 161, "symmetry": "A (∥ b)", "relative_intensity": 0, "raman_active": true, "kinetic_energy": "Y 65%, La 26%"}, {"frequency_cm-1": 170, "symmetry": "B (⊥ b)", "relative_intensity": 0, "raman_active": true, "kinetic_energy": "Y 56%, La 38%"}, {"frequency_cm-1": 170, "symmetry": "A (∥ b)", "relative_intensity": 0, "raman_active": true, "kinetic_energy": "Y 53%, La 39%"}, {"frequency_cm-1": 172, "symmetry": "B (⊥ b)", "relative_intensity": 0, "raman_active": true, "kinetic_energy": "Y 76%, La 19%"}, {"frequency_cm-1": 181, "symmetry": "A (∥ b)", "relative_intensity": 0, "raman_active": true, "kinetic_energy": "Y 74%, La 18%"}, {"frequency_cm-1": 188, "symmetry": "A (∥ b)", "relative_intensity": 0, "raman_active": true, "kinetic_energy": "La 56%, Y 34%"}, {"frequency_cm-1": 189, "symmetry": "B (⊥ b)", "relative_intensity": 1, "raman_active": true, "kinetic_energy": "La 57%, Y 32%"}, {"frequency_cm-1": 193, "symmetry": "A (∥ b)", "relative_intensity": 0, "raman_active": true, "kinetic_energy": "Y 58%, La 31%"}, {"frequency_cm-1": 193, "symmetry": "B (⊥ b)", "relative_intensity": 2, "raman_active": true, "kinetic_energy": "La 47%, Y 42%"}, {"frequency_cm-1": 200, "symmetry": "B (⊥ b)", "relative_intensity": 2, "raman_active": true, "kinetic_energy": "Y 48%, La 34%, O 17%"}, {"frequency_cm-1": 203, "symmetry": "A (∥ b)", "relative_intensity": 0, "raman_active": true, "kinetic_energy": "La 47%, Y 40%"}, {"frequency_cm-1": 206, "symmetry": "B (⊥ b)", "relative_intensity": 4, "raman_active": true, "kinetic_energy": "Y 61%, O 20%, La 19%"}, {"frequency_cm-1": 207, "symmetry": "A (∥ b)", "relative_intensity": 1, "raman_active": true, "kinetic_energy": "Y 61%, La 26%"}, {"frequency_cm-1": 211, "symmetry": "B (⊥ b)", "relative_intensity": 4, "raman_active": true, "kinetic_energy": "Y 55%, La 35%"}, {"frequency_cm-1": 213, "symmetry": "A (∥ b)", "relative_intensity": 0, "raman_active": true, "kinetic_energy": "Y 73%"}, {"frequency_cm-1": 215, "symmetry": "A (∥ b)", "relative_intensity": 0, "raman_active": true, "kinetic_energy": "Y 79%"}, {"frequency_cm-1": 218, "symmetry": "B (⊥ b)", "relative_intensity": 0, "raman_active": true, "kinetic_energy": "Y 70%, O 19%"}, {"frequency_cm-1": 242, "symmetry": "B (⊥ b)", "relative_intensity": 32, "raman_active": true, "kinetic_energy": "O 83%", "motion": "stretches Y–O"}, {"frequency_cm-1": 247, "symmetry": "B (⊥ b)", "relative_intensity": 25, "raman_active": true, "kinetic_energy": "O 69%, Y 21%", "motion": "stretches Y–O"}, {"frequency_cm-1": 251, "symmetry": "A (∥ b)", "relative_intensity": 11, "raman_active": true, "kinetic_energy": "O 79%", "motion": "stretches Y–O and La–O"}, {"frequency_cm-1": 253, "symmetry": "B (⊥ b)", "relative_intensity": 6, "raman_active": true, "kinetic_energy": "Y 47%, La 29%, O 24%"}, {"frequency_cm-1": 258, "symmetry": "A (∥ b)", "relative_intensity": 10, "raman_active": true, "kinetic_energy": "Y 56%, La 25%, O 19%"}, {"frequency_cm-1": 259, "symmetry": "B (⊥ b)", "relative_intensity": 3, "raman_active": true, "kinetic_energy": "Y 48%, La 29%, O 24%"}, {"frequency_cm-1": 266, "symmetry": "A (∥ b)", "relative_intensity": 0, "raman_active": true, "kinetic_energy": "O 93%", "motion": "stretches Y–O"}, {"frequency_cm-1": 269, "symmetry": "B (⊥ b)", "relative_intensity": 7, "raman_active": true, "kinetic_energy": "O 81%, Y 16%", "motion": "stretches La–O and Y–O"}, {"frequency_cm-1": 271, "symmetry": "B (⊥ b)", "relative_intensity": 43, "raman_active": true, "kinetic_energy": "O 84%", "motion": "stretches La–O"}, {"frequency_cm-1": 274, "symmetry": "A (∥ b)", "relative_intensity": 100, "raman_active": true, "kinetic_energy": "O 83%", "motion": "stretches La–O and Y–O"}, {"frequency_cm-1": 277, "symmetry": "B (⊥ b)", "relative_intensity": 7, "raman_active": true, "kinetic_energy": "O 91%", "motion": "stretches La–O and Y–O"}, {"frequency_cm-1": 277, "symmetry": "B (⊥ b)", "relative_intensity": 26, "raman_active": true, "kinetic_energy": "O 87%", "motion": "stretches La–O and Y–O"}, {"frequency_cm-1": 280, "symmetry": "A (∥ b)", "relative_intensity": 2, "raman_active": true, "kinetic_energy": "O 91%", "motion": "stretches La–O and Y–O"}, {"frequency_cm-1": 281, "symmetry": "A (∥ b)", "relative_intensity": 0, "raman_active": true, "kinetic_energy": "O 96%", "motion": "stretches La–O and Y–O"}, {"frequency_cm-1": 285, "symmetry": "A (∥ b)", "relative_intensity": 2, "raman_active": true, "kinetic_energy": "O 93%", "motion": "stretches Y–O and La–O"}, {"frequency_cm-1": 286, "symmetry": "B (⊥ b)", "relative_intensity": 28, "raman_active": true, "kinetic_energy": "O 86%", "motion": "stretches Y–O and La–O"}, {"frequency_cm-1": 287, "symmetry": "B (⊥ b)", "relative_intensity": 3, "raman_active": true, "kinetic_energy": "O 93%", "motion": "stretches La–O"}, {"frequency_cm-1": 290, "symmetry": "B (⊥ b)", "relative_intensity": 5, "raman_active": true, "kinetic_energy": "O 92%", "motion": "stretches La–O and Y–O"}, {"frequency_cm-1": 292, "symmetry": "A (∥ b)", "relative_intensity": 6, "raman_active": true, "kinetic_energy": "O 96%", "motion": "stretches La–O and Y–O"}, {"frequency_cm-1": 294, "symmetry": "A (∥ b)", "relative_intensity": 29, "raman_active": true, "kinetic_energy": "O 91%", "motion": "stretches Y–O and La–O"}, {"frequency_cm-1": 295, "symmetry": "B (⊥ b)", "relative_intensity": 5, "raman_active": true, "kinetic_energy": "O 94%", "motion": "stretches La–O and Y–O"}, {"frequency_cm-1": 299, "symmetry": "A (∥ b)", "relative_intensity": 6, "raman_active": true, "kinetic_energy": "O 93%", "motion": "stretches La–O and Y–O"}, {"frequency_cm-1": 300, "symmetry": "B (⊥ b)", "relative_intensity": 37, "raman_active": true, "kinetic_energy": "O 88%", "motion": "stretches Y–O and La–O"}, {"frequency_cm-1": 302, "symmetry": "A (∥ b)", "relative_intensity": 2, "raman_active": true, "kinetic_energy": "O 94%", "motion": "stretches La–O and Y–O"}, {"frequency_cm-1": 304, "symmetry": "B (⊥ b)", "relative_intensity": 20, "raman_active": true, "kinetic_energy": "O 90%", "motion": "stretches La–O and Y–O"}, {"frequency_cm-1": 306, "symmetry": "A (∥ b)", "relative_intensity": 0, "raman_active": true, "kinetic_energy": "O 96%", "motion": "stretches La–O"}, {"frequency_cm-1": 308, "symmetry": "A (∥ b)", "relative_intensity": 7, "raman_active": true, "kinetic_energy": "O 93%", "motion": "stretches La–O and Y–O"}, {"frequency_cm-1": 310, "symmetry": "B (⊥ b)", "relative_intensity": 23, "raman_active": true, "kinetic_energy": "O 94%", "motion": "stretches Y–O and La–O"}, {"frequency_cm-1": 311, "symmetry": "A (∥ b)", "relative_intensity": 0, "raman_active": true, "kinetic_energy": "O 96%", "motion": "stretches La–O and Y–O"}, {"frequency_cm-1": 312, "symmetry": "B (⊥ b)", "relative_intensity": 23, "raman_active": true, "kinetic_energy": "O 95%", "motion": "stretches Y–O and La–O"}, {"frequency_cm-1": 314, "symmetry": "B (⊥ b)", "relative_intensity": 40, "raman_active": true, "kinetic_energy": "O 92%", "motion": "stretches Y–O and La–O"}, {"frequency_cm-1": 317, "symmetry": "B (⊥ b)", "relative_intensity": 41, "raman_active": true, "kinetic_energy": "O 94%", "motion": "stretches Y–O and La–O"}, {"frequency_cm-1": 319, "symmetry": "A (∥ b)", "relative_intensity": 6, "raman_active": true, "kinetic_energy": "O 94%", "motion": "stretches La–O and Y–O"}, {"frequency_cm-1": 321, "symmetry": "A (∥ b)", "relative_intensity": 2, "raman_active": true, "kinetic_energy": "O 94%", "motion": "stretches La–O and Y–O"}, {"frequency_cm-1": 324, "symmetry": "B (⊥ b)", "relative_intensity": 2, "raman_active": true, "kinetic_energy": "O 94%", "motion": "stretches La–O"}, {"frequency_cm-1": 328, "symmetry": "B (⊥ b)", "relative_intensity": 4, "raman_active": true, "kinetic_energy": "O 94%", "motion": "stretches Y–O and La–O"}, {"frequency_cm-1": 332, "symmetry": "A (∥ b)", "relative_intensity": 0, "raman_active": true, "kinetic_energy": "O 94%", "motion": "stretches Y–O and La–O"}, {"frequency_cm-1": 338, "symmetry": "A (∥ b)", "relative_intensity": 0, "raman_active": true, "kinetic_energy": "O 95%", "motion": "stretches La–O and Y–O"}, {"frequency_cm-1": 340, "symmetry": "B (⊥ b)", "relative_intensity": 2, "raman_active": true, "kinetic_energy": "O 94%", "motion": "stretches La–O and Y–O"}, {"frequency_cm-1": 343, "symmetry": "A (∥ b)", "relative_intensity": 0, "raman_active": true, "kinetic_energy": "O 94%", "motion": "stretches La–O and Y–O"}, {"frequency_cm-1": 345, "symmetry": "B (⊥ b)", "relative_intensity": 2, "raman_active": true, "kinetic_energy": "O 94%", "motion": "stretches La–O and Y–O"}, {"frequency_cm-1": 347, "symmetry": "A (∥ b)", "relative_intensity": 0, "raman_active": true, "kinetic_energy": "O 93%", "motion": "stretches Y–O and La–O"}, {"frequency_cm-1": 358, "symmetry": "B (⊥ b)", "relative_intensity": 2, "raman_active": true, "kinetic_energy": "O 97%", "motion": "stretches La–O"}, {"frequency_cm-1": 360, "symmetry": "A (∥ b)", "relative_intensity": 5, "raman_active": true, "kinetic_energy": "O 97%", "motion": "stretches La–O"}, {"frequency_cm-1": 363, "symmetry": "A (∥ b)", "relative_intensity": 0, "raman_active": true, "kinetic_energy": "O 92%", "motion": "stretches Y–O and La–O"}, {"frequency_cm-1": 369, "symmetry": "B (⊥ b)", "relative_intensity": 0, "raman_active": true, "kinetic_energy": "O 97%", "motion": "stretches La–O and Y–O"}, {"frequency_cm-1": 371, "symmetry": "A (∥ b)", "relative_intensity": 4, "raman_active": true, "kinetic_energy": "O 97%", "motion": "stretches Y–O and La–O"}, {"frequency_cm-1": 379, "symmetry": "A (∥ b)", "relative_intensity": 1, "raman_active": true, "kinetic_energy": "O 97%", "motion": "stretches La–O and Y–O"}, {"frequency_cm-1": 385, "symmetry": "B (⊥ b)", "relative_intensity": 0, "raman_active": true, "kinetic_energy": "O 97%", "motion": "stretches Y–O and La–O"}, {"frequency_cm-1": 387, "symmetry": "A (∥ b)", "relative_intensity": 0, "raman_active": true, "kinetic_energy": "O 97%", "motion": "stretches Y–O and La–O"}, {"frequency_cm-1": 389, "symmetry": "B (⊥ b)", "relative_intensity": 0, "raman_active": true, "kinetic_energy": "O 98%", "motion": "stretches Y–O and La–O"}, {"frequency_cm-1": 390, "symmetry": "B (⊥ b)", "relative_intensity": 0, "raman_active": true, "kinetic_energy": "O 98%", "motion": "stretches Y–O and La–O"}, {"frequency_cm-1": 398, "symmetry": "A (∥ b)", "relative_intensity": 2, "raman_active": true, "kinetic_energy": "O 98%", "motion": "stretches Y–O and La–O"}, {"frequency_cm-1": 401, "symmetry": "B (⊥ b)", "relative_intensity": 1, "raman_active": true, "kinetic_energy": "O 99%", "motion": "stretches La–O and Y–O"}, {"frequency_cm-1": 406, "symmetry": "A (∥ b)", "relative_intensity": 3, "raman_active": true, "kinetic_energy": "O 99%", "motion": "stretches Y–O"}, {"frequency_cm-1": 407, "symmetry": "B (⊥ b)", "relative_intensity": 0, "raman_active": true, "kinetic_energy": "O 98%", "motion": "stretches Y–O"}, {"frequency_cm-1": 415, "symmetry": "B (⊥ b)", "relative_intensity": 0, "raman_active": true, "kinetic_energy": "O 98%", "motion": "stretches La–O"}, {"frequency_cm-1": 427, "symmetry": "B (⊥ b)", "relative_intensity": 0, "raman_active": true, "kinetic_energy": "O 99%", "motion": "stretches Y–O and La–O"}, {"frequency_cm-1": 427, "symmetry": "A (∥ b)", "relative_intensity": 0, "raman_active": true, "kinetic_energy": "O 98%", "motion": "stretches Y–O and La–O"}, {"frequency_cm-1": 429, "symmetry": "B (⊥ b)", "relative_intensity": 0, "raman_active": true, "kinetic_energy": "O 99%", "motion": "stretches Y–O and La–O"}, {"frequency_cm-1": 485, "symmetry": "A (∥ b)", "relative_intensity": 0, "raman_active": true, "kinetic_energy": "O 95%", "motion": "stretches La–O"}, {"frequency_cm-1": 489, "symmetry": "A (∥ b)", "relative_intensity": 0, "raman_active": true, "kinetic_energy": "O 95%", "motion": "stretches Y–O"}, {"frequency_cm-1": 490, "symmetry": "B (⊥ b)", "relative_intensity": 0, "raman_active": true, "kinetic_energy": "O 95%", "motion": "stretches Y–O and La–O"}, {"frequency_cm-1": 498, "symmetry": "B (⊥ b)", "relative_intensity": 0, "raman_active": true, "kinetic_energy": "O 95%", "motion": "stretches Y–O and La–O"}, {"frequency_cm-1": 520, "symmetry": "A (∥ b)", "relative_intensity": 4, "raman_active": true, "kinetic_energy": "O 95%", "motion": "stretches La–O"}, {"frequency_cm-1": 521, "symmetry": "B (⊥ b)", "relative_intensity": 1, "raman_active": true, "kinetic_energy": "O 94%", "motion": "stretches Y–O and La–O"}, {"frequency_cm-1": 523, "symmetry": "B (⊥ b)", "relative_intensity": 4, "raman_active": true, "kinetic_energy": "O 94%", "motion": "stretches La–O"}, {"frequency_cm-1": 523, "symmetry": "A (∥ b)", "relative_intensity": 0, "raman_active": true, "kinetic_energy": "O 100%", "motion": "stretches Y–O"}, {"frequency_cm-1": 532, "symmetry": "A (∥ b)", "relative_intensity": 0, "raman_active": true, "kinetic_energy": "O 99%", "motion": "stretches Y–O"}, {"frequency_cm-1": 534, "symmetry": "A (∥ b)", "relative_intensity": 0, "raman_active": true, "kinetic_energy": "O 99%", "motion": "stretches La–O"}, {"frequency_cm-1": 545, "symmetry": "A (∥ b)", "relative_intensity": 0, "raman_active": true, "kinetic_energy": "O 96%", "motion": "stretches La–O and Y–O"}, {"frequency_cm-1": 549, "symmetry": "B (⊥ b)", "relative_intensity": 0, "raman_active": true, "kinetic_energy": "O 96%", "motion": "stretches Y–O and La–O"}, {"frequency_cm-1": 552, "symmetry": "A (∥ b)", "relative_intensity": 0, "raman_active": true, "kinetic_energy": "O 96%", "motion": "stretches Y–O"}, {"frequency_cm-1": 556, "symmetry": "A (∥ b)", "relative_intensity": 0, "raman_active": true, "kinetic_energy": "O 97%", "motion": "stretches La–O and Y–O"}, {"frequency_cm-1": 556, "symmetry": "B (⊥ b)", "relative_intensity": 0, "raman_active": true, "kinetic_energy": "O 97%", "motion": "stretches La–O and Y–O"}]}, "structure": {"cell": {"a": 15.567, "b": 10.954, "c": 11.018, "beta": 134.92}, "sites": [["La", "2a", 0, 0, 0], ["La", "2a", 0, 0.4953, 0], ["La", "4c", 0.0269, 0.7777, 0.7741], ["La", "4c", 0.0336, 0.278, 0.2872], ["La", "4c", 0.2481, 0.0284, 0.9665], ["Y", "2b", 0, 0.0614, 0.5], ["Y", "2b", 0, 0.559, 0.5], ["Y", "4c", 0.2437, 0.7788, 0.7382], ["Y", "4c", 0.2484, 0.2778, 0.7458], ["Y", "4c", 0.2487, 0.5279, 0.5343], ["O", "4c", 0.1081, 0.9092, 0.6978], ["O", "4c", 0.1137, 0.411, 0.5221], ["O", "4c", 0.1156, 0.6517, 0.0206], ["O", "4c", 0.1182, 0.1801, 0.7449], ["O", "4c", 0.1216, 0.1498, 0.2201], ["O", "4c", 0.122, 0.6713, 0.4853], ["O", "4c", 0.1276, 0.3681, 0.995], ["O", "4c", 0.1301, 0.8788, 0.2712], ["O", "4c", 0.1473, 0.6387, 0.769], ["O", "4c", 0.1534, 0.1329, 0.5233], ["O", "4c", 0.1536, 0.9119, 0.0278], ["O", "4c", 0.1591, 0.4181, 0.2934]], "relaxed_in": "r²SCAN", "starting_structure": "a guess, made by putting other elements into another crystal's structure, and relaxing or resizing it with learned potentials"}, "ground_state": {"method": "r²SCAN", "program": "dft", "energy_above_hull_meV_per_atom": 29, "magnetic_order": "none"}, "notes_on_the_results": {"notes": ["The Born charges, as means over directions and each element's atoms, are 3.95 for La, 3.71 for Y and −2.55 for O. A line's dipole needn't follow from the mean Born charges, since their principal values run from 2.83 to 4.32 for Y and from −3.14 to −2.16 for O.", "The remaining notes are on the crystal's structure and ground state.", "Another structure of this formula, one from the Materials Project in space group Pnma, lies 13 meV per atom below the crystal."]}, "run_times": {"this_property": ["r²SCAN DFPT Γ-point phonons, permittivity and Born charges with their ground state (40 atoms, 16 k-points, further k-points of its own for the field's response): 2.9 min on 16 vCPUs (AMD EPYC)."]}}